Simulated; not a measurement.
{"material": "amorphous Hf₈₀Sc₁₄Y₆ oxide", "family": "amorphous high-κ oxides", "design": {"base": "Hf", "second": "Y", "second_percent": 6, "third": "Sc", "third_percent": 14, "fourth": null, "fourth_percent": 0, "nitrogen": 0}, "nominal_atomic_percent": {"Hf": 27.59, "O": 65.52, "Sc": 4.83, "Y": 2.07}, "method": "One cell of this glass, which learned potentials quenched from the melt and DFT then relaxed. One cell's values scatter about the glass's. Springs kept the hot anions from pairing. So fast a quench leaves more disorder than a real glass has, and the composition may really crystallise or unmix. VASP then calculated the cells in r²SCAN+rVV10 at one k-point, without spin. A cell counts as relaxed if no force is over 0.15 eV/Å. A learned potential proposes how the ions follow a strain or a field, and directions in which it slides are pinned. That can leave one cell's modulus a fifth too high. The moduli are Voigt's averages, an upper bound. Neighbours are counted within 1.32 times the cation's usual distance to its three nearest anions, and their means are over the cations. The mean bond length averages each kind of bond's median. The formation energy is from the elements' crystals and molecules, whose runs had their own cutoff and k-meshes, with no correction. The electrons' responses are plain r²SCAN's. The spectrum is of independent electrons on a finer mesh, with the empty bands raised by HSE06's shift. Tauc's line is fitted where α is 30,000 to 200,000 per cm, and no gap is given where it ends well below the cells' lowest transitions. The index is at 633 nm, from ε∞ in a finite field, with that spectrum's dispersion.", "check_against_measurements": {"summary": "Against measurements on dense films and bulk glasses of oxides and oxynitrides, this method's mean error, and its root-mean-square error in a change, were: density 1% low and 5% (45 cases); Young's modulus 18% low and 21% (29 cases); index 1% high and 3% (34 cases); dielectric constant κ 3% low and 37% (76 cases); Tauc gap 13% low and 23% (31 cases, and 1 with no value). Over amorphous materials of all sorts, they were 1% high and 2% for 50 bond lengths, and 1% high and 13% for 53 coordination numbers. No formation energy or thermal conductivity was compared.", "properties": {"density": {"bar": "met", "least_change_taken_as_resolved": "12%"}, "Young's modulus": {"bar": "missed, with an error in a change of 21% (23% among films), against a bar of 11% and 64% for predicting no change", "least_change_taken_as_resolved": "26%"}, "refractive index": {"bar": "missed, with an error in a change of 4.1% among films, against a bar of 3.5% and 19% for predicting no change", "least_change_taken_as_resolved": "7%"}, "dielectric constant κ": {"bar": "missed, with an error in a change of 37% (45% among films), against a bar of 15% and 90% for predicting no change", "least_change_taken_as_resolved": "57%"}, "Tauc gap": {"bar": "missed, with an error in a change of 23%, against a bar of 9% and 39% for predicting no change", "least_change_taken_as_resolved": "26%"}, "mean bond length": {"bar": "missed, with an error in a change of 2.7% among films, against a bar of 2% and 22% for predicting no change", "least_change_taken_as_resolved": "4%"}, "mean coordination number": {"bar": "missed, with an error in a change of 13% (15% among films), against a bar of 10% and 69% for predicting no change", "least_change_taken_as_resolved": "17%"}}}, "atoms_in_the_cell": {"Hf": 28, "O": 65, "Sc": 4, "Y": 2}, "density_g_per_cm3": 8.661, "youngs_modulus_gpa": 139.714, "mean_coordination": 6.324, "mean_bond_length_angstrom": 2.119, "formation_energy_ev_per_atom": -3.751, "static_dielectric_constant": 20.29, "refractive_index": 2.088, "tauc_gap_ev": 5.504, "bulk_modulus_gpa": 102.367, "shear_modulus_gpa": 54.896, "electronic_dielectric_constant": 4.233, "hse06_gap_between_levels_at_gamma_ev": 5.176, "failures": [], "structure_from_the_learned_potential": {"cubic_cell_side_angstrom": 10.727, "positions_angstrom": {"Hf": [[10.282, 3.778, 7.091], [7.634, 0.74, 8.309], [6.565, 5.187, 5.995], [10.118, 2.008, 10.046], [5.629, 8.371, 5.638], [8.055, 2.638, 5.069], [0.384, 9.494, 3.646], [7.686, 7.473, 3.206], [0.753, 2.6, 4.159], [5.167, 9.268, 0.519], [4.433, 3.297, 3.939], [6.225, 7.628, 8.663], [2.241, 2.76, 8.918], [9.96, 6.692, 9.464], [1.991, 0.783, 1.039], [3.287, 8.414, 3.029], [5.143, 2.546, 7.292], [2.674, 7.212, 10.167], [8.314, 9.548, 0.418], [8.248, 4.502, 1.963], [3.156, 0.236, 5.899], [3.324, 5.353, 7.173], [2.218, 4.138, 1.196], [2.962, 10.154, 9.007], [1.232, 5.708, 4.334], [5.26, 2.02, 0.463], [6.445, 0.029, 2.881], [1.423, 8.021, 6.524]], "O": [[1.867, 9.034, 10.162], [9.591, 8.094, 0.213], [8.829, 0.333, 9.937], [1.899, 9.937, 2.256], [8.899, 2.865, 0.706], [1.775, 9.995, 7.325], [1.807, 2.344, 2.328], [7.507, 1.507, 3.587], [6.931, 1.679, 6.559], [6.826, 8.529, 1.622], [9.034, 10.434, 7.342], [6.393, 4.169, 7.713], [2.344, 9.298, 4.769], [4.345, 9.531, 6.605], [8.114, 6.904, 8.434], [3.326, 2.554, 0.146], [6.349, 0.326, 0.825], [2.594, 6.474, 5.622], [4.615, 9.839, 2.524], [0.082, 6.957, 5.459], [0.365, 2.131, 8.093], [2.569, 7.006, 8.134], [0.202, 4.274, 5.239], [5.289, 6.673, 6.99], [2.468, 3.838, 4.358], [8.604, 2.483, 8.615], [5.88, 1.685, 9.099], [1.664, 0.88, 9.717], [4.359, 8.551, 9.423], [1.398, 7.465, 3.016], [6.712, 5.883, 2.329], [3.925, 3.798, 8.408], [4.608, 4.283, 5.897], [4.643, 7.507, 4.115], [10.631, 0.714, 3.575], [0.881, 6.442, 10.685], [10.634, 9.446, 5.606], [7.357, 6.957, 5.216], [0.959, 3.386, 10.424], [4.448, 1.685, 5.339], [10.673, 7.812, 7.96], [8.934, 5.535, 0.411], [3.948, 7.639, 1.162], [3.999, 4.429, 2.297], [3.449, 1.273, 7.784], [8.384, 10.468, 2.148], [6.779, 9.24, 9.82], [3.9, 0.102, 0.068], [9.578, 8.379, 2.967], [9.131, 5.966, 3.025], [6.013, 6.169, 10.004], [6.884, 8.915, 7.164], [9.761, 4.848, 8.681], [0.877, 5.028, 2.398], [6.863, 9.288, 4.268], [9.373, 3.22, 3.351], [3.315, 5.343, 10.704], [1.554, 1.361, 5.504], [9.825, 2.081, 5.833], [6.489, 3.913, 4.364], [1.605, 4.308, 7.55], [6.346, 3.764, 0.62], [10.706, 0.853, 0.895], [8.431, 4.374, 6.147], [5.054, 1.855, 2.532]], "Sc": [[5.17, 5.558, 1.01], [10.501, 6.81, 1.753], [0.026, 0.471, 6.719], [9.28, 1.467, 2.265]], "Y": [[8.927, 8.273, 6.603], [7.602, 4.432, 9.483]]}}, "structure_relaxed_by_dft": {"cubic_cell_side_angstrom": 10.703, "positions_angstrom": {"Hf": [[10.248, 3.757, 7.086], [7.595, 0.674, 8.289], [6.561, 5.189, 5.98], [10.095, 1.987, 10.004], [5.618, 8.371, 5.644], [8.031, 2.628, 5.068], [0.383, 9.467, 3.628], [7.658, 7.461, 3.206], [0.74, 2.603, 4.147], [5.159, 9.243, 0.525], [4.424, 3.301, 3.93], [6.218, 7.61, 8.649], [2.242, 2.755, 8.892], [9.925, 6.666, 9.437], [1.992, 0.776, 1.029], [3.281, 8.394, 3.027], [5.142, 2.543, 7.27], [2.662, 7.194, 10.147], [8.3, 9.533, 0.434], [8.221, 4.485, 1.976], [3.146, 0.243, 5.883], [3.31, 5.34, 7.148], [2.201, 4.126, 1.184], [2.97, 10.132, 8.977], [1.203, 5.7, 4.322], [5.244, 1.998, 0.455], [6.425, 0.045, 2.881], [1.428, 8.007, 6.514]], "O": [[1.875, 9.027, 10.156], [9.557, 8.066, 0.201], [8.807, 0.323, 9.907], [1.905, 9.922, 2.261], [8.873, 2.863, 0.688], [1.767, 9.98, 7.309], [1.802, 2.339, 2.323], [7.479, 1.54, 3.557], [6.912, 1.653, 6.545], [6.809, 8.518, 1.622], [9.031, 10.406, 7.327], [6.381, 4.163, 7.695], [2.347, 9.287, 4.759], [4.315, 9.504, 6.631], [8.103, 6.888, 8.389], [3.318, 2.553, 0.138], [6.347, 0.319, 0.826], [2.575, 6.462, 5.601], [4.601, 9.818, 2.522], [0.068, 6.961, 5.443], [0.374, 2.112, 8.07], [2.583, 6.997, 8.111], [0.193, 4.267, 5.24], [5.286, 6.67, 6.974], [2.461, 3.839, 4.358], [8.588, 2.445, 8.568], [5.87, 1.686, 9.083], [1.671, 0.875, 9.685], [4.361, 8.518, 9.408], [1.38, 7.462, 3.003], [6.691, 5.878, 2.339], [3.92, 3.798, 8.376], [4.606, 4.278, 5.876], [4.651, 7.492, 4.114], [10.611, 0.712, 3.57], [0.875, 6.419, 10.654], [10.622, 9.428, 5.589], [7.349, 6.965, 5.218], [0.953, 3.364, 10.403], [4.45, 1.677, 5.314], [10.665, 7.785, 7.946], [8.91, 5.53, 0.425], [3.929, 7.617, 1.165], [3.982, 4.427, 2.294], [3.451, 1.275, 7.764], [8.364, 10.454, 2.162], [6.774, 9.233, 9.796], [3.909, 0.111, 0.063], [9.54, 8.368, 2.934], [9.11, 5.949, 3.036], [6.02, 6.159, 9.993], [6.868, 8.941, 7.165], [9.732, 4.81, 8.687], [0.865, 5.014, 2.39], [6.842, 9.284, 4.265], [9.361, 3.214, 3.345], [3.311, 5.325, 10.666], [1.562, 1.369, 5.493], [9.806, 2.07, 5.808], [6.484, 3.917, 4.344], [1.591, 4.303, 7.543], [6.328, 3.749, 0.635], [10.684, 0.839, 0.888], [8.412, 4.364, 6.14], [5.021, 1.845, 2.52]], "Sc": [[5.158, 5.546, 1.011], [10.452, 6.79, 1.735], [0.034, 0.469, 6.702], [9.265, 1.469, 2.256]], "Y": [[8.923, 8.255, 6.581], [7.592, 4.366, 9.477]]}}, "run_times": ["melt and quench on the learned potential PET-MAD-S 1.6 (with VASP's single points, to correct its pressure), 6 runs (99 to 101 atoms): 6,806 to 11,150 s each on 4 vCPUs (AMD EPYC).", "r²SCAN+rVV10 relaxation in VASP, 6 runs (99 to 101 atoms): 392 to 2,817 s each on 16 vCPUs (AMD EPYC, Intel Xeon).", "r²SCAN response to a field in VASP, 4 runs (99 to 101 atoms): 1,156 to 2,611 s each on 16 vCPUs (AMD EPYC, Intel Xeon).", "r²SCAN+rVV10 force constants in VASP, 4 runs (99 to 101 atoms): 679 to 839 s each on 16 vCPUs (AMD EPYC, Intel Xeon).", "r²SCAN+rVV10 elastic constants in VASP, 6 runs (99 to 101 atoms): 1,111 to 3,958 s each on 16 vCPUs (AMD EPYC, Intel Xeon).", "HSE06 levels in VASP, 4 runs (99 to 101 atoms): 263 to 504 s each on 16 vCPUs (AMD EPYC).", "r²SCAN optical spectrum in VASP, 4 runs (99 to 101 atoms): 639 to 1,094 s each on 16 vCPUs (AMD EPYC)."]}